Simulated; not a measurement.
{"formula": "Cr2Pd9Au", "space_group": "P4/mmm", "property": "Bader charges", "method": {"name": "r²SCAN, with Bader's analysis of the density", "program": "our DFT code", "known_error": "In our tests on over 100 crystals, our DFT code's and VASP's mean charges of an element differed by 0.01 e in the median, and by about 0.3 e at most, in perchlorates, where our DFT code's match a calculation with all the electrons."}, "notes": ["Sites are numbered by element in the order of the structure's list, and are given only where an element's atoms differ by 0.05 e or more.", "A Bader charge is not an oxidation state: in a salt it's usually smaller, and in an alloy it also counts how the atoms share the space.", "Our own script averages the atoms' charges, and gives any maximum of the density on a bond between two like atoms of a non-metal or metalloid to those atoms.", "Electrons between the atoms, as in an electride, count as an atom's unless the density has a maximum there.", "The values leave out spin–orbit coupling.", "The remaining notes are on the crystal's structure and ground state.", "r²SCAN puts the magnetic metals Cr, Fe and Co too low in energy beside many of their compounds, so one that has been made can seem unstable, most of all where that element is among its competing phases.", "r²SCAN can give a metal moments that are too large, or that the real one lacks, and can choose the wrong order."], "values": {"mean_charges_e": {"Cr": 1.04, "Pd": -0.21, "Au": -0.18}, "charges_of_unlike_sites_e": {"Pd1": 0.02, "Pd2": -0.34, "Pd3": -0.3, "Pd4": -0.16}, "mean_basin_volumes_Å3": {"Cr": 10.6, "Pd": 15.7, "Au": 17.3}}, "structure": {"cell": {"a": 3.913, "c": 11.754}, "sites": [["Cr", "2g", 0, 0, 0.3345], ["Pd", "1c", 0.5, 0.5, 0], ["Pd", "2e", 0, 0.5, 0.5], ["Pd", "2h", 0.5, 0.5, 0.3374], ["Pd", "4i", 0, 0.5, 0.174], ["Au", "1a", 0, 0, 0]], "relaxed_in": "r²SCAN", "starting_structure": "a calculated one from the Alexandria database"}, "ground_state": {"method": "r²SCAN", "program": "our DFT code", "energy_above_hull_meV_per_atom": 1, "magnetic_order": "antiferromagnetic"}, "run_times": {"this_property": ["Our DFT code, r²SCAN single point with Bader charges (24 atoms, 294 k-points, spin-polarised): 81 s on 16 vCPUs (AMD EPYC)."]}}